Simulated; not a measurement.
{"formula": "Pt5Ge2", "space_group": "P4/mmm", "property": "optical response and colour of a metal", "method": {"name": "r²SCAN", "program": "dft", "known_error": "In our tests on 21 metals, its reflectance near 633 nm missed the measured one by 4 percentage points in the median, but by 19 to 28 in copper, TiN and AuAl₂, and in an earlier test by 38 in VN."}, "notes": ["The spectrum is that of independent particles, without local fields or spin–orbit coupling. The free electrons' damping isn't calculated, but taken as 0.1 eV. The transitions between bands are smeared by 0.1 eV, and their lifetimes, which would smooth peaks and dips, are left out.", "A reflectance is a flat surface's at normal incidence, and the colour is that of its mirror reflection in daylight. They and ε are means over polarisations. The film is free-standing and has that mean ε, and the sunlight is AM1.5G. The sphere is far smaller than the wavelength, and a value for a range is a mean over photon energy.", "The lowest plasmon is taken as the first energy at which ε₁ rises through zero with an ε₂ under 2, or under 5 if that zero is sharp. The strongest peak of energy loss can lie far higher. Over 8 eV ε₁ often grazes zero, so the plasmon can be many eV wide, and another zero could have counted. Its energy hasn't been tested against measurement."], "caution": "The crystal's structure or ground state is in some doubt; see the notes after the results.", "structure": {"cell": {"a": 3.941, "c": 7.107}, "sites": [["Pt", "1a", 0, 0, 0], ["Pt", "4i", 0, 0.5, 0.2794], ["Ge", "1b", 0, 0, 0.5], ["Ge", "1c", 0.5, 0.5, 0]], "relaxed_in": "r²SCAN", "starting_structure": "a calculated one from the Alexandria database"}, "values": {"unscreened_plasma_energy_of_free_electrons_eV": 2.44, "polarisation_of_plasmon_and_onset": "none, as they are those of the mean ε", "lowest_plasmon_eV": 22.43, "interband_onset_eV": null, "reflectance_percent": {"450 nm": 65, "550 nm": 66, "633 nm": 66, "650 nm": 67}, "permittivity_at_633_nm": {"ε1": 1.7, "ε2": 49}, "interband_ε2": {"0.5 eV": 8.5, "0.75 eV": 12, "1 eV": 21, "1.25 eV": 41, "1.5 eV": 47, "2 eV": 47, "3 eV": 17, "5 eV": 7.8}, "colour_CIELAB": {"L*": 85, "a*": 0, "b*": 1, "C*": 1}, "sunlight_absorbed_by_an_opaque_piece_percent": 38, "daylight_through_a_10_nm_film_percent": 10, "width_of_hyperbolic_range_eV": 0.0, "absorption_of_a_small_sphere_in_water_um2_per_um3": {"400 to 700 nm": 9.4, "700 to 1350 nm": 1.7}, "mean_interband_ε2_from_800_to_2500_nm": 26}, "ground_state": {"method": "r²SCAN", "program": "dft", "energy_above_hull_meV_per_atom": 59, "magnetic_order": "none"}, "notes_on_the_results": {"notes": ["The mean ε₁ first rises through zero at 0.35 eV, but with an ε₂ of 19 that is too damped to count as a plasmon. The lowest zero that is sharp, or has little loss, is the plasmon at 22.43 eV.", "Up to 8 eV, the mean ε₂ of the transitions between bands has local peaks of 55 at 1.8 eV and 8.5 at 6.4 eV. It is already over 1 at 0.3 eV, the lowest energy that is looked at, so no onset is given. A clear window, in which it stays under 1 just above the plasmon, is looked for only where the plasmon lies under 5 eV.", "At 633 nm, by axis, ε is 5.3 + 47i across c and −5.7 + 52i along c. Depending on the polarisation, it reflects 65% across c and 69% along c, a contrast of 4 points.", "The absorption of a small sphere of it in water has no strong, clear peak between 0.5 and 5 eV, but rises to 57 μm² per μm³ by 5 eV. The sphere's plasmon needs ε₁ near −3.5 and a small ε₂.", "From 4.57 eV to 5.07 eV, ε₁ is negative for one polarisation and positive for another, and that is the widest of several such stretches. But to count as hyperbolic it has to be larger in size than ε₂ in both, and no such range is 0.05 eV wide. Within that stretch it comes nearest at 4.72 eV, where ε is 0.39 + 8.0i across c and −0.88 + 7.4i along c.", "The remaining notes are on the crystal's structure and ground state.", "Another structure of this formula, one from OQMD in space group C2/c, lies 55 meV per atom below the crystal."]}, "run_times": {"this_property": ["r²SCAN single point with independent-particle optics (7 atoms, 512 k-points, 59 empty bands): 8.8 min on 4 vCPUs (AMD EPYC)."]}}